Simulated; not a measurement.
{"fragment": "PH3", "formula": "PH3", "face": "β-Mo₂N(001)", "about": "Part of a network of reactions for the thermal atomic layer deposition of Mo2N on itself. The slab was cut from the crystal at rev-vdW-DF2's lattice (a = 4.244, c = 7.987 Å), and is 10.3 Å thick, with its lowest 67% of atoms held and Mo and N outermost. In rev-vdW-DF2 it had the lowest surface energy of 12 endings with the film's own formula, of 8 low-index faces that aren't polar, each in its smallest cell. In rev-vdW-DF2's tests of this slab with Cl, CO and an adatom, a finer k-mesh than the energies' moved an energy of adsorption by up to 0.03 eV (1.3%), a wider cell (where the site was the same) by 0.01 eV (0.4%), and more held layers by 0.01 eV (0.6%), where the percentages are of those energies' mean size. In rev-vdW-DF2 3.5% of the bulk crystal's phonon modes are imaginary, down to 125i cm⁻¹, so it may distort, though this slab didn't. By that functional's static energies this ending would take up more N wherever the film is stable, so a lone fragment here binds to a face that would probably be partly covered. Vibrations are taken on a rigid slab, so by the reduced mass the stretch of a bond to one of its N, other than H's, can be a quarter or more too low. The film is taken to be this form of the crystal, though it may grow in another, or be amorphous.", "method": "Plane-wave PAW DFT. rev-vdW-DF2 made the structures and vibrations, from starts that learned potentials proposed, and r²SCAN+rVV10, optB88-vdW and RPBE are single points on those structures. optB88-vdW is close kin to rev-vdW-DF2, so their agreement shows little, and RPBE has no dispersion, so it binds large fragments too weakly. A star marks what is adsorbed. Each fragment is alone in its cell on a clean face, where a film that grows is crowded and rough. Energies are electronic, with no zero-point energy unless they say so. The slab is Mo72N36, with its lowest 72 atoms held, in a cell of 1.08 nm² by 27.5 Å, with a dipole correction. Its k-mesh is 2×2 shifted for structures and 3×3 shifted for energies, which are extrapolated from a Gaussian smearing of 0.2 eV. Each energy had a search for lower electronic states. rev-vdW-DF2's also tested for a magnet, and the other methods have spin only where it found one. Free molecules and solids were relaxed in rev-vdW-DF2 too, in cells and meshes of their own, and each method has one cutoff for them and the slab. Atoms count as bonded within 1.22 times the sum of their covalent radii plus 0.1 Å, and hollows of different stacking aren't told apart. Wavenumbers are with the slab held still, so by the reduced mass the stretch of a bond to one of its atoms is too low, by up to about half where that atom is much the lighter.", "search": "The learned potential PET-MAD relaxed 32 starts, which were made by docking it at random sites. It then tried 16 changes to the lowest. Another learned potential relaxed 96 more starts. DFT relaxed 3 of the proposed structures.", "known_errors": ["Against 9 binding energies of H, O and small molecules on Ru, Rh and Ir, derived from measurements, the mean absolute error was 0.33 eV (29% of the mean size) in rev-vdW-DF2, 0.49 (43%) in r²SCAN+rVV10, 0.33 (29%) in optB88-vdW and 0.29 (25%) in RPBE. In rev-vdW-DF2, all of them were too strong. RPBE's error is mostly that of NH₃ and two alkanes, which it binds too weakly or not at all. In rev-vdW-DF2, 7 differences between them of over 0.2 eV (0.61 on average) were 25% off, and 100% had the right sign. So rev-vdW-DF2 missed our pass mark (0.2 eV and 25%, with differences under 50% off and 85% right in sign). Trends between faces are barely tested. No measured case had a halogen, a precursor or a large ligand, or was on Mo or a compound.", "A random 75 early fragments were searched again, about three times as hard and from another seed. In rev-vdW-DF2 that found a state over 0.1 eV lower (3% of a mean formation energy) in 6 of them, by at most 0.8 eV. The larger ones among them had had about 50 to 65 starts on PET-MAD, where later ones have 112."], "first_starts_that_became_something_else_on_PET-MAD": {"PH* + 2 H*": 4, "3 H* + P*": 4, "PH2* + H*": 1}, "adsorption_energy_eV": {"reaction": "PH3(g) → PH3*", "rev-vdW-DF2": -1.27, "r²SCAN+rVV10": -1.37, "optB88-vdW": -1.26, "RPBE": -0.69, "range": "0.68 eV, 59% of their mean size (0.11 eV without RPBE)", "signs": "agree"}, "desorption": {"about": "Whole, by detailed balance with an ideal gas, assuming that every collision sticks with no barrier, on 15 sites a nm². It may react sooner. The adsorbate's atoms vibrate harmonically on a rigid slab, with imaginary modes and those under 50 cm⁻¹ raised to that, which understates the entropy of what is loosely bound.", "°C": [200, 300, 400], "rev-vdW-DF2_zero_point_change_on_adsorbing_eV": 0.08, "free_energy_of_adsorption_at_10_Pa_eV": {"rev-vdW-DF2": [-0.14, 0.08, 0.3], "r²SCAN+rVV10": [-0.24, -0.02, 0.2], "optB88-vdW": [-0.12, 0.09, 0.31], "RPBE": [0.44, 0.66, 0.87]}, "log10_rate_constant_per_s": {"rev-vdW-DF2": [2.7, 4.8, 6.3], "r²SCAN+rVV10": [1.6, 3.9, 5.6], "optB88-vdW": [2.8, 4.9, 6.4], "RPBE": [8.8, 9.9, 10.6], "range": [7.2, 6.0, 5.0], "range_without_RPBE": [1.2, 1.0, 0.8]}}, "in_rev-vdW-DF2": {"bonded": "P to 1 Mo", "bonds_to_the_slab_Å": {"P1–Mo(s)": [2.48]}, "own_bonds_Å": {"P1–H2": 1.43, "P1–H3": 1.43, "P1–H4": 1.43}, "bader_charge_e": 0.0, "bader_charges_e": {"P1": 1.38, "H2": -0.46, "H3": -0.46, "H4": -0.46}, "work_function_eV": {"clean": 4.15, "with_it": 3.77}, "d_band_centre_of_the_bonded_atoms_when_clean_eV": -0.25, "largest_move_of_a_slab_atom_Å": 0.06, "wavenumbers_cm-1": "50 62 88 242 457 474 974 1050 1076 2278 2316 2326", "structure_Å": "P1 0.00 0.00 2.18; H2 -1.21 0.33 2.86; H3 0.86 0.83 2.97; H4 0.28 -1.22 2.86; Mo(s) 0.00 -0.01 -0.29"}, "run_times": ["a search for a fragment's poses with the learned potential PET-MAD (112 atoms): 293 s on 16 vCPUs (Intel Xeon).", "relaxations with a learned potential, and not DFT (112 atoms): 16 s on one shared H100.", "rev-vdW-DF2 relaxation of a slab, 4 runs (108 to 112 atoms): 56 to 373 s each on 16 vCPUs (AMD EPYC, Intel Xeon).", "rev-vdW-DF2 single point on a slab, with a search for lower electronic states, 3 runs (108 to 112 atoms): 31 to 1,487 s each on 16 vCPUs (AMD EPYC, Intel Xeon).", "r²SCAN+rVV10 single point on a slab, with a search for lower electronic states, 2 runs (108 to 112 atoms): 227 to 626 s each on 16 vCPUs (AMD EPYC, Intel Xeon).", "optB88-vdW single point on a slab, with a search for lower electronic states, 2 runs (108 to 112 atoms): 74 to 95 s each on 16 vCPUs (AMD EPYC, Intel Xeon).", "RPBE single point on a slab, with a search for lower electronic states, 2 runs (108 to 112 atoms): 116 to 122 s each on 16 vCPUs (AMD EPYC, Intel Xeon).", "rev-vdW-DF2 force constants of an adsorbate by finite differences in the DFT code (112 atoms): 567 s on 16 vCPUs (AMD EPYC)."]}